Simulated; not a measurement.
{"formula": "V3S4", "space_group": "P6_3/m", "property": "phonon spectrum", "method": {"name": "harmonic phonons by finite displacements in r²SCAN", "program": "The DFT code for the forces and phonopy 4.13 for the interpolation, with our own scripts for the force constants and sums", "known_error": "In our tests on crystals that r²SCAN makes magnetic metals, the highest optical frequency at Γ, without any longitudinal shift, was typically 4% from the measured one and at worst 19% (12 crystals), but it gave a stable ferromagnet (hcp Co) a large imaginary mode in two programs."}, "notes": ["The force constants are from frozen waves at 12 distinct wavevectors, on a superlattice that is at least 13 Å across.", "The k-mesh stands for a supercell 37 Å across, and not the 48 or more that we aim at in a metal, to keep within our limits on one calculation's memory and time. The softest waves were calculated again with more k-points.", "Its magnetic state has less symmetry than its space group, as has any distortion that comes with it, which can split modes, and where it makes two kinds of one named point, the softer is listed.", "The electrons are smeared by 0.15 eV, which weakens any anomaly that comes from the Fermi surface.", "The sums over the modes are given whether or not the crystal survives to each temperature, and leave out anharmonicity, thermal expansion, the electrons' part and the spins' part.", "The k-points can move a metal's low modes far: in our tests a denser mesh raised one by half in one metal, and made a large imaginary one real in another.", "An instability that the Fermi surface causes between the calculated wavevectors could be missed, as could a weak one to a uniform strain.", "The Debye temperature is that of a Debye spectrum with the same mean frequency, and can lie far from the usual one, which rests on the sound waves.", "The dispersion's lines are in the reciprocal axes of the conventional cell, and run from Γ up to the wave that doubles the primitive cell. A point with * is interpolated, which is least sure for the lowest branches, and can make a real mode imaginary. The moments make some equivalent directions unlike. Each line is only one of those, and its indices don't say which.", "The remaining notes are on the crystal's structure and ground state.", "A real form can lie above another if it is made at high pressure or temperature. DFT can also misrank two forms, as r²SCAN puts rutile above anatase, and hcp Co above bcc.", "r²SCAN can give a metal moments that are too large, or that the real one lacks, and can choose the wrong order.", "r²SCAN's large moments on V made several metals' volumes over 5% too large in our tests."], "caution": "Some of these results are doubtful; see the notes after them.", "structure": {"cell": {"a": 9.297, "c": 3.442}, "sites": [["V", "6h", 0.4857, 0.1306, 0.25], ["S", "2c", "1/3", "2/3", 0.25], ["S", "6h", 0.3551, 0.3091, 0.25]], "relaxed_in": "r²SCAN", "starting_structure": "a measured one from the Crystallography Open Database"}, "values": {"has_imaginary_modes": false, "highest_frequency_cm-1": 385, "optical_frequencies_at_gamma_cm-1": [85, 114, 134, 138, 141, 143, 152, 157, 159, 167, 175, 188, 191, 199, 210, 277, 282, 289, 298, 298, 302, 303, 308, 317, 317, 318, 323, 326, 328, 332, 332, 335, 336, 352, 363, 366, 371, 382, 382], "frequencies_at_zone_boundary_cm-1": {"M": [41, 68, 84, 86, 95, 97, 122, 137, 142, 146, 162, 162, 166, 185, 189, 189, 201, 207, 280, 281, 284, 295, 295, 298, 304, 312, 316, 316, 320, 321, 328, 330, 333, 334, 336, 338, 352, 360, 360, 375, 383, 385], "L": [72, 123, 126, 132, 136, 138, 149, 157, 158, 165, 167, 175, 179, 181, 191, 206, 216, 229, 261, 276, 278, 285, 286, 286, 292, 305, 307, 311, 320, 324, 330, 332, 332, 334, 338, 341, 342, 355, 357, 358, 363, 363], "A": [111, 112, 128, 134, 137, 141, 145, 151, 152, 156, 160, 171, 189, 199, 202, 204, 210, 221, 259, 265, 280, 285, 289, 297, 303, 306, 307, 311, 313, 317, 321, 329, 331, 338, 340, 343, 351, 352, 359, 359, 361, 362]}, "dispersion_cm-1": {"(ζ, 0, 0)": {"ζ = 0": [0, 0, 0, 85, 114, 134, 138, 141, 143, 152, 157, 159, 167, 175, 188, 191, 199, 210, 277, 282, 289, 298, 298, 302, 303, 308, 317, 317, 318, 323, 326, 328, 332, 332, 335, 336, 352, 363, 366, 371, 382, 382], "ζ = 1/4*": [32, 41, 54, 92, 109, 118, 136, 137, 144, 147, 161, 165, 170, 176, 184, 187, 203, 207, 277, 283, 288, 295, 298, 301, 305, 309, 313, 317, 319, 324, 327, 329, 332, 335, 335, 339, 351, 361, 365, 375, 382, 382], "ζ = 1/2": [46, 68, 86, 90, 100, 114, 124, 135, 140, 143, 164, 167, 179, 179, 183, 184, 199, 208, 278, 284, 285, 293, 295, 301, 307, 310, 312, 314, 319, 327, 327, 330, 334, 335, 336, 340, 351, 358, 365, 378, 382, 383]}, "(ζ, ζ, 0)": {"ζ = 0": [0, 0, 0, 85, 114, 134, 138, 141, 143, 152, 157, 159, 167, 175, 188, 191, 199, 210, 277, 282, 289, 298, 298, 302, 303, 308, 317, 317, 318, 323, 326, 328, 332, 332, 335, 336, 352, 363, 366, 371, 382, 382], "ζ = 1/3*": [71, 73, 81, 84, 86, 103, 129, 132, 141, 155, 157, 167, 170, 180, 188, 193, 195, 207, 278, 283, 285, 291, 294, 301, 306, 311, 313, 317, 321, 325, 329, 329, 332, 334, 337, 339, 351, 359, 363, 378, 382, 383], "ζ = 1/2": [41, 68, 84, 86, 95, 97, 122, 137, 142, 146, 162, 162, 166, 185, 189, 189, 201, 207, 280, 281, 284, 295, 295, 298, 304, 312, 316, 316, 320, 321, 328, 330, 333, 334, 336, 338, 352, 360, 360, 375, 383, 385]}, "(0, 0, ζ)": {"ζ = 0": [0, 0, 0, 85, 114, 134, 138, 141, 143, 152, 157, 159, 167, 175, 188, 191, 199, 210, 277, 282, 289, 298, 298, 302, 303, 308, 317, 317, 318, 323, 326, 328, 332, 332, 335, 336, 352, 363, 366, 371, 382, 382], "ζ = 1/4*": [81, 92, 99, 119, 124, 134, 134, 139, 149, 156, 164, 167, 181, 183, 196, 201, 214, 218, 261, 272, 286, 292, 293, 296, 305, 307, 314, 316, 318, 319, 325, 326, 331, 335, 338, 341, 352, 356, 359, 362, 369, 370], "ζ = 1/2": [111, 112, 128, 134, 137, 141, 145, 151, 152, 156, 160, 171, 189, 199, 202, 204, 210, 221, 259, 265, 280, 285, 289, 297, 303, 306, 307, 311, 313, 317, 321, 329, 331, 338, 340, 343, 351, 352, 359, 359, 361, 362]}}, "density_of_states": {"bin_width_cm-1": 20, "percent_of_modes": [0, 0, 1, 2, 3, 4, 6, 8, 7, 7, 5, 1, 0, 4, 10, 12, 15, 8, 7, 1]}, "mean_frequency_cm-1": 249, "mean_frequency_by_element_cm-1": {"V": 207, "S": 281}, "debye_temperature_of_the_mean_frequency_K": 478, "widest_gap_cm-1": 28, "branch_groups": [{"branches": 18, "range_cm-1": [0, 229], "kinetic_energy_percent": {"V": 70, "S": 30}}, {"branches": 24, "range_cm-1": [257, 385], "kinetic_energy_percent": {"S": 77, "V": 23}}], "zero_point_energy_meV_per_atom": 46.4, "vibrational_free_energy_meV_per_atom": {"50 K": 46, "100 K": 44, "200 K": 33, "298 K": 13, "600 K": -91, "1000 K": -287}, "vibrational_entropy_J_per_K_mol_atoms": {"50 K": 1.3, "100 K": 5.7, "200 K": 16.0, "298 K": 24.2, "600 K": 40.4, "1000 K": 52.9}, "isochoric_heat_capacity_J_per_K_mol_atoms": {"50 K": 3.2, "100 K": 10.3, "200 K": 18.9, "298 K": 21.9, "600 K": 24.1, "1000 K": 24.6}, "isochoric_specific_heat_at_298_K_J_per_g_K": 0.545, "mean_on_site_force_constant_N_per_m": {"V": 152, "S": 162}, "rms_displacement_along_one_axis_at_298_K_Å": {"V": 0.082, "S": 0.079}, "rms_displacement_along_one_axis_at_0_K_Å": {"V": 0.044, "S": 0.047}, "rms_displacement_by_axis_at_298_K_Å": {"V": {"c": 0.079, "perpendicular to c": 0.084}, "S": {"c": 0.076, "perpendicular to c": 0.08}}}, "ground_state": {"method": "r²SCAN", "program": "dft", "energy_above_hull_meV_per_atom": 47, "magnetic_order": "antiferromagnetic"}, "notes_on_the_results": {"notes": ["The zone's boundary is listed only where a wave doubles the cell. The softest mode there has 53% of its kinetic energy on V and 47% on S, and moves the atoms mostly perpendicular to c.", "It's calculated as a metal, without LO–TO splitting, so if the real crystal has a gap, the top of each band of modes may be too low.", "The forces are those of its calculated antiferromagnetic order at 0 K.", "The remaining notes are on the crystal's structure and ground state.", "Its volume ends 8% larger than in the measured structure from which it began, which is beyond the usual error.", "The crystal lies 47 meV per atom above another structure of this formula, a measured one (COD 1537894) in space group C2/m.", "A non-collinear magnetic order, of which none was calculated, is likely to be lower.", "In its magnetic order, a distortion strains the crystal by up to 0.8% and shifts atoms by up to 0.04 Å, which is averaged out in the structure that is given.", "The ground state's bands, in r²SCAN, touch or overlap only slightly, and that functional can close a real gap."]}, "run_times": {"this_property": ["r²SCAN single point, 275 runs (spin-polarised): from 46 s (28 atoms, 96 k-points) to 6.2 min (56 atoms, 48 k-points) on 16 vCPUs, summing to 12 h.", "r²SCAN single point, 21 runs (56 atoms, 144 k-points, spin-polarised): 3.4 to 5.4 min each on 32 vCPUs, summing to 82 min.", "phonopy, phonon spectrum and thermal properties from given force constants (14 atoms): 3 s on 4 vCPUs (AMD EPYC).", "phonopy, phonon density of states from given force constants (14 atoms): 2 s on 4 vCPUs (AMD EPYC).", "phonopy, phonon dispersion from given force constants (14 atoms): 2 s on 4 vCPUs (AMD EPYC).", "Together these used 237 vCPU-hours."]}}